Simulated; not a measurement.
{"formula": "HfZr2Se4", "space_group": "C2/m", "property": "plasma frequency and Fermi velocity", "method": {"name": "r²SCAN", "program": "The DFT code and BoltzTraP2 26.3.1", "known_error": "In our tests on 28 metals, its plasma frequencies missed the measured ones by 13% in the median and were mostly too high, most of all in the magnets Fe and FeSn, at 1.7 and 2.6 times the measured."}, "notes": ["BoltzTraP2 interpolated the bands from 2684 irreducible k-points. The sums over the Fermi surface are at 300 K, without spin–orbit coupling. The plasma frequency is Drude's, unscreened. All electrons are taken to have one mean free path λ, which isn't calculated. Correlations that make electrons heavier are left out."], "structure": {"cell": {"a": 14.317, "b": 3.678, "c": 6.729, "beta": 117.08}, "sites": [["Hf", "2a", 0, 0, 0], ["Zr", "4i", 0.2551, 0, 0.3051], ["Se", "4i", 0.1042, 0, 0.4405], ["Se", "4i", 0.3667, 0, 0.0309]], "relaxed_in": "r²SCAN", "starting_structure": "a calculated one from the Alexandria database"}, "values": {"plasma_frequency_eV": 2.03, "rms_fermi_velocity_1e5_m_per_s": 3.09, "resistivity_times_mean_free_path_1e-16_ohm_m2": 40.6, "lowest_plasma_frequency_eV": 1.24, "highest_plasma_frequency_eV": 2.41, "resistivity_times_mean_free_path_along_best_axis_1e-16_ohm_m2": 30.4, "resistivity_times_mean_free_path_along_worst_axis_1e-16_ohm_m2": 91.3}, "ground_state": {"method": "r²SCAN", "program": "dft", "energy_above_hull_meV_per_atom": 74, "magnetic_order": "none"}, "notes_on_the_results": {"notes": ["The plasma frequency is 2.41 eV at 30° from the normal to the ab plane, 2.23 along b and 1.24 at 11° from [10−1], with a root mean square of 2.03. On their own k-mesh, these sums have 0.37 states per eV and atom at the Fermi level.", "The resistivity times λ is 30.4 × 10⁻¹⁶ Ω m² at 29° from [101], 33.2 along b and 91.3 at 14° from [10−1], with a harmonic mean of 40.6."]}, "run_times": {"this_property": ["r²SCAN single point with band energies, 8 runs (7 atoms, 288 k-points): from 11 s (bands at 144 k-points) to 21 s (bands at 952 k-points) on 16 vCPUs, summing to 2.0 min.", "BoltzTraP2, band interpolation and Boltzmann transport, 4 runs (7 atoms, 4 bands): from 3 s (144 irreducible k-points) to 37 s (2,684 irreducible k-points) on 4 vCPUs, summing to 49 s.", "Together these used 35 vCPU-minutes."]}}